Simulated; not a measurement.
{"formula": "SrAuSi3", "space_group": "I4mm", "property": "sound speeds, the Debye temperature, and rough estimates of the thermal conductivity", "method": {"name": "Christoffel's equation for sound, starting from the crystal as relaxed in vdW-DF3-opt2", "program": "VASP 6.6.1", "run_in": "vdW-DF3-opt2", "by_quantity": ["Debye temperature, longitudinal speed of sound, transverse speed of sound: vdW-DF3-opt2, from the elastic constants"], "in_general": "The elastic constants, from strained cells in the ground state's own method, give the speeds and the Debye temperature. Cahill's model gives the conductivity of a glass, and Slack's formula a rough one for the crystal, with no scattering calculated and the anharmonicity guessed from Poisson's ratio. In our test on 51 measured crystals, with r²SCAN's elastic constants, Slack's was typically off by a factor of 2.6, either way. The ground state's own program gives the stresses. Our own scripts fit the elastic constants to them, and apply the published formulas."}, "structure": {"cell": {"a": 4.441, "c": 9.836}, "sites": [["Sr", "2a", 0, 0, 0], ["Au", "2a", 0, 0, 0.3665], ["Si", "2a", 0, 0, 0.6213], ["Si", "4b", 0, 0.5, 0.2432]], "relaxed_in": "vdW-DF3-opt2", "starting_structure": "a calculated one from the Materials Project"}, "values": {"longitudinal_sound_speed_of_a_polycrystal_in_km/s": 4.74, "shear_sound_speed_of_a_polycrystal_in_km/s": 2.56, "Debye_mean_of_the_sound_speeds_in_km/s": 2.85, "highest_sound_speed_in_any_direction_in_km/s": 4.93, "lowest_sound_speed_in_any_direction_in_km/s": 2.24, "acoustic_impedance_of_a_polycrystal_in_MRayl": 29.9, "Debye_temperature_from_the_elastic_constants_in_K": 315, "least_lattice_thermal_conductivity_at_300_K_by_Cahill's_model_in_W/(m_K)": 0.7, "lattice_thermal_conductivity_at_300_K_by_Slack's_formula_in_W/(m_K)": null}, "notes_on_the_results": {"notes": ["Sound, from the elastic constants by VASP's vdW-DF3-opt2: in a polycrystal 4.74 km/s lengthwise and 2.56 in shear, from a bulk modulus of 86.5 GPa, a shear modulus of 41.4 GPa and a density of 6.31 g/cm³. Its acoustic impedance is 29.9 MRayl.", "The three waves' speeds in km/s are 4.51, 2.90 and 2.39 along a; 4.72, 2.90 and 2.90 along c. Over all directions they range from 2.24 to 4.93.", "Debye temperature: 315 K, from a mean speed of 2.85 km/s, which is over the single crystal's directions and weights the slowest waves most.", "Cahill's model gives 0.70 W/(m K) at 300 K for the conductivity that its lattice would have as a glass, which is roughly the least that it could have.", "In vdW-DF3-opt2 it is a metal, whose electrons carry and scatter heat, so Slack's estimate is left out."]}, "run_times": {"this_calculation": ["The learned potential PET-OMat, finite-difference Hessian to precondition DFT's relaxation, 4 runs (5 atoms): 12 to 13 s each on 4 vCPUs (AMD EPYC), summing to 50 s.", "VASP, vdW-DF3-opt2 relaxation in a fixed cell for the elastic constants, 4 runs (5 atoms, 15×15×15 k-mesh, 3 steps): 6.1 to 14 min each on 16 vCPUs, summing to 39 min.", "Together these used 10 vCPU-hours."]}}